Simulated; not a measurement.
{"formula": "BaCuFeF7", "space_group": "Cc", "property": "dielectric response", "method": {"name": "r²SCAN+U (U = 2.5 eV on Fe) finite displacements for the vibrations and the Born charges, by forces and Berry phases, and HSE06 perturbation theory for the electronic permittivity, at 0 K, in its magnetic order", "program": "dft", "known_error": "In our tests of this method on magnetic insulators in which HSE06 gave a value, most of them with a U, the electronic permittivity was typically 5% from the measured one (12 crystals, whose mean errors reached 10%), and the static one typically 7% (15, many measured at room temperature, whose mean errors reached 21%)."}, "notes": ["Perturbation theory here doesn't take r²SCAN with spin, so the electronic permittivity is HSE06's, on the same structure.", "The indices and the reflectance, at normal incidence, hold well below the gap and above the vibrations, and the polarisability is by Clausius and Mossotti's relation. A single permittivity is a mean over directions, and the single index and the reflectance follow from the mean electronic permittivity. The principal indices are listed lowest first, and the birefringence is their spread.", "Tensors have x along a and y in the plane of a and b, and a Born tensor is that of the atom at its site's listed position, with a row for each direction of the field. An element's sites are numbered in the structure's order.", "The listed frequencies are harmonic, at Γ and transverse, with each degenerate set given once. Stability away from Γ wasn't calculated.", "The static permittivity is for a cell that keeps its shape, so it leaves out any part from a piezoelectric strain.", "The remaining notes are on the crystal's structure and ground state.", "A real form can lie above another if it is made at high pressure or temperature. DFT can also misrank two forms, as r²SCAN puts rutile above anatase, and hcp Co above bcc.", "r²SCAN+U can choose the wrong magnetic order, or give one to a crystal that really has none."], "caution": "Some of these results are doubtful; see the notes after them.", "values": {"static_permittivity": 10.7, "electronic_permittivity": 2.51, "ionic_permittivity": 8.15, "refractive_index": 1.58, "principal_refractive_indices": [1.572, 1.58, 1.598], "birefringence": 0.027, "reflectance_below_the_gap": 0.051, "electronic_polarisability_Å3_per_formula_unit": 10.5, "static_permittivity_tensor": [[10.2, 0, -0.3], [0, 11.5, 0], [-0.3, 0, 10.3]], "electronic_permittivity_tensor": [[2.55, 0, 0], [0, 2.5, 0], [0, 0, 2.47]], "born_charges_e": [{"site": "Ba", "mean": 2.76, "tensor": [[2.78, 0, 0], [-0.04, 2.87, -0.01], [0.03, 0.1, 2.64]]}, {"site": "Cu", "mean": 2.2, "tensor": [[2.3, 0.05, 0.05], [-0.01, 2.15, -0.14], [0.07, 0.12, 2.15]]}, {"site": "Fe", "mean": 3.43, "tensor": [[3.53, 0.09, -0.11], [-0.08, 3.39, -0.18], [-0.1, 0.09, 3.38]]}, {"site": "F1", "mean": -1.18, "tensor": [[-1.79, 0.02, -0.38], [0, -0.82, 0.07], [-0.36, 0.06, -0.94]]}, {"site": "F2", "mean": -1.24, "tensor": [[-0.88, -0.28, 0.24], [-0.24, -1.35, 0.01], [0.21, 0.18, -1.48]]}, {"site": "F3", "mean": -1.2, "tensor": [[-1.63, -0.26, -0.13], [-0.24, -1.1, -0.23], [-0.14, -0.24, -0.87]]}, {"site": "F4", "mean": -1.24, "tensor": [[-0.98, 0.3, 0.02], [0.28, -1.54, 0.08], [0.05, -0.02, -1.19]]}, {"site": "F5", "mean": -1.18, "tensor": [[-0.98, -0.07, 0.1], [-0.05, -1.14, 0.33], [0.09, 0.33, -1.42]]}, {"site": "F6", "mean": -1.13, "tensor": [[-1.45, -0.12, -0.11], [-0.13, -1.1, -0.24], [-0.14, -0.27, -0.83]]}, {"site": "F7", "mean": -1.24, "tensor": [[-0.9, -0.4, 0.32], [-0.41, -1.37, 0.49], [0.3, 0.47, -1.44]]}], "infrared_active_frequencies_cm-1": [67, 76, 81, 88, 92, 92, 99, 103, 110, 115, 118, 125, 139, 146, 146, 154, 164, 167, 172, 177, 181, 182, 193, 199, 200, 214, 218, 225, 238, 242, 243, 260, 266, 268, 284, 289, 292, 298, 303, 313, 329, 332, 352, 356, 391, 394, 426, 436, 453, 473, 481, 498, 510, 517, 525, 556, 560], "permittivity_that_each_adds": [0.1, 0.26, 1.39, 1.27, 0.32, 0.01, 0.47, 0.16, 0.04, 0.56, 0.0, 0.0, 0.18, 0.01, 0.34, 0.0, 0.01, 0.1, 0.35, 0.11, 0.08, 0.0, 0.09, 0.05, 0.1, 0.0, 0.01, 0.03, 0.03, 0.28, 0.07, 0.05, 0.17, 0.15, 0.0, 0.2, 0.02, 0.0, 0.12, 0.19, 0.0, 0.09, 0.0, 0.01, 0.0, 0.01, 0.07, 0.04, 0.06, 0.15, 0.05, 0.28, 0.0, 0.0, 0.01, 0.01, 0.02], "other_optical_frequencies_cm-1": [], "highest_polar_longitudinal_frequency_cm-1": 605}, "structure": {"cell": {"a": 10.723, "b": 10.044, "c": 5.602, "beta": 119.07}, "sites": [["Ba", "4a", 0, 0.1831, 0], ["Cu", "4a", 0.1891, 0.4039, 0.6271], ["Fe", "4a", 0.3137, 0.1106, 0.8532], ["F", "4a", 0.0093, 0.3182, 0.5206], ["F", "4a", 0.1269, 0.4239, 0.2353], ["F", "4a", 0.1301, 0.046, 0.7508], ["F", "4a", 0.2638, 0.2764, 0.971], ["F", "4a", 0.266, 0.1976, 0.5172], ["F", "4a", 0.3718, 0.4586, 0.7259], ["F", "4a", 0.3728, 0.0463, 0.2291]], "relaxed_in": "r²SCAN+U (U = 2.5 eV on Fe)", "starting_structure": "a calculated one from the Open Quantum Materials Database"}, "ground_state": {"method": "r²SCAN+U", "program": "dft", "energy_above_hull_meV_per_atom": 11, "magnetic_order": "antiferromagnetic"}, "notes_on_the_results": {"notes": ["Of the 8.15 that the ions add to the mean permittivity, 1.39 comes from the vibration at 81 cm⁻¹ (kinetic energy 45% Ba, 39% F and 10% Cu) and 1.27 from that at 88 cm⁻¹ (46% Ba, 37% F and 17% Cu). The lowest vibration that adds 0.1 or more is at 76 cm⁻¹ (77% Ba and 12% F), and adds 0.26. The polar vibrations' mean frequency, weighted by what each adds and taken over inverse squares, is 112 cm⁻¹.", "The lowest optical vibration's kinetic energy is 75% Ba and 14% F, and the highest one's 95% F.", "Where the gap without exact exchange is narrow or closed, as it is here, HSE06's electronic permittivity can be far off.", "For comparison, the crystal was relaxed again and calculated wholly in PBEsol, with a U of 7 eV on Cu and 3.5 eV on Fe. Its volume there is 0.7% smaller. Its gap on the k-mesh is then 2.97 eV. That gives a mean electronic permittivity of 2.86 and a static one of 12.2, with the lowest vibration at 62 cm⁻¹. That relaxation, and any run in PBEsol with phonons or Berry phases, count in this record's times, but not in its values.", "The remaining notes are on the crystal's structure and ground state.", "The crystal lies 11 meV per atom above another structure of this formula, one from the Materials Project in space group C2.", "The crystal has moments on Cu, which has no U, and in our tests on such compounds the gap in r²SCAN+U was typically a third of HSE06's."]}, "run_times": {"this_property": ["r²SCAN+U finite-difference Γ-point phonons with their ground state (40 atoms, 54 k-points, spin-polarised): 41 min on 16 vCPUs (AMD EPYC).", "r²SCAN+U single point with Berry-phase polarisation, 61 runs (40 atoms, 112 k-points, spin-polarised): 50 s to 3.5 min each on 16 vCPUs, summing to 2.3 h.", "HSE06 single point (40 atoms, 16 k-points, spin-polarised): 2.2 min on 16 vCPUs (AMD EPYC).", "HSE06 DFPT permittivity and Born charges with their ground state (40 atoms, 16 k-points, further k-points of its own for the field's response, spin-polarised): 11 min on 32 vCPUs (AMD EPYC).", "PBEsol+U single point, 3 runs (40 atoms, spin-polarised): from 17 s (20 k-points) to 48 s (84 k-points) on 16 vCPUs (AMD EPYC), summing to 83 s.", "PBEsol+U search for the lowest filling of the orbitals (40 atoms, 6 k-points, spin-polarised, light settings): 2.0 min on 4 vCPUs (AMD EPYC).", "PBEsol+U relaxation (40 atoms, 20 k-points, spin-polarised, 8 steps): 41 s on 16 vCPUs (AMD EPYC).", "PBEsol+U single point with band energies, 2 runs (40 atoms, 84 k-points, spin-polarised): 72 s (bands at 16 k-points) and 2.4 min (bands at 76 k-points) on 16 vCPUs (AMD EPYC).", "PBEsol+U DFPT Γ-point phonons, permittivity and Born charges with their ground state (40 atoms, 36 k-points, further k-points of its own for the field's response, spin-polarised): 7.5 min on 16 vCPUs (AMD EPYC).", "Together these used 57 vCPU-hours."]}}